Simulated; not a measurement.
{"series": "Capture at the (+1/0) level of Mg_Si in 4H-SiC, alone and with a neighbouring defect", "what_changes": "the neighbour", "about": "These values are gathered from the members' own records, and the series may have further members that aren't given here. A pair of members is compared in the methods that have both. The methods disagree on it if two put it in opposite orders, each by more than any stated margin, and it's otherwise too close to tell if one is within that margin. Signs are counted likewise. A percentage is null where the mean size is within the margin. Agreement between methods doesn't show that they're right.", "quantities": [{"quantity": "the level above the valence band, in eV", "methods_and_checks": ["DFT, in supercells of 120 to 224 sites, with the screened hybrid HSE06, r²SCAN with 1/ε∞ of exact exchange (DD-r²SCAN), the middle-range hybrid HISS and plain r²SCAN. Each has its own band edges and its own curves, along the line between the two charges' minima. A small v is a vacancy. HSE06's levels passed their lab check, missing 55 measured ones, mostly in Si, Ge and GaN, by 0.13 eV on average (10% of the gap), while HISS's and r²SCAN's failed it. HSE06's differences within a host missed by 0.14 eV, nearly their own mean size, its only three in oxides were about 0.4 eV too shallow, and no gate oxide or silicon nitride was checked."], "members": [{"member": "Mg_Si", "note": "It lies on the quasi-cubic site of Si.", "DD-r²SCAN": 0.45, "HISS": 0.52, "r²SCAN": 0.03}, {"member": "Mg_Si–v_C", "note": "It lies on the hexagonal site of Si and the quasi-cubic site of C.", "DD-r²SCAN": 0.5, "HISS": 0.6, "r²SCAN": 0.08}, {"member": "Mg_Si–v_Si", "note": "It lies on the quasi-cubic site of Si and the quasi-cubic site of Si. Its own record has further notes. The search for starts, in HSE06 or r²SCAN, met a state well under its own lowest Mg_Si–v_Si(0), at this charge or another, in which the host had rearranged further or another defect had formed. That state wasn't taken as a start.", "DD-r²SCAN": 0.49, "HISS": 0.56, "r²SCAN": 0.08}, {"member": "Mg_Si–H_i", "note": "It lies on the quasi-cubic site of Si. Its own record has further notes. It's outside the gap in r²SCAN.", "DD-r²SCAN": 0.36, "HISS": 0.4, "r²SCAN": 0.0}, {"member": "B_Si–Mg_Si", "note": "It lies on the quasi-cubic site of Si and the quasi-cubic site of Si. Its own record has further notes. It's outside the gap in r²SCAN.", "HISS": 0.49}, {"member": "C_Si–Mg_Si", "note": "It lies on the hexagonal site of Si and the quasi-cubic site of Si. Its own record has further notes.", "DD-r²SCAN": 0.45, "HISS": 0.51, "r²SCAN": 0.04}, {"member": "Mg_Si–N_C", "note": "It lies on the hexagonal site of C and the quasi-cubic site of Si. Its own record has further notes.", "DD-r²SCAN": 0.41, "HISS": 0.46, "r²SCAN": 0.03}, {"member": "Mg_Si–O_C", "note": "It lies on the hexagonal site of C and the quasi-cubic site of Si.", "DD-r²SCAN": 0.46, "HISS": 0.55, "r²SCAN": 0.06}, {"member": "Mg_Si–O_i", "note": "It lies on the quasi-cubic site of Si. Its own record has further notes.", "DD-r²SCAN": 0.48, "HISS": 0.52, "r²SCAN": 0.09}, {"member": "F_C–Mg_Si", "note": "It lies on the hexagonal site of C and the quasi-cubic site of Si. 0 is never the stable charge. Its own record has further notes.", "DD-r²SCAN": 2.06, "HISS": 2.31, "r²SCAN": 1.56}, {"member": "Mg_Si–F_i", "note": "It lies on the quasi-cubic site of Si. Its own record has further notes.", "DD-r²SCAN": 0.64, "r²SCAN": 0.24}, {"member": "Mg_Si–Mg_Si", "note": "It lies on the hexagonal site of Si and the quasi-cubic site of Si. Its own record has further notes. It's outside the gap in r²SCAN.", "DD-r²SCAN": 0.42, "HISS": 0.46, "r²SCAN": 0.0}, {"member": "Mg_Si–P_C", "note": "It lies on the quasi-cubic site of C and the quasi-cubic site of Si. Its own record has further notes.", "DD-r²SCAN": 0.6, "HISS": 0.7, "r²SCAN": 0.15}, {"member": "Mg_Si–P_Si", "note": "It lies on the quasi-cubic site of Si and the quasi-cubic site of Si.", "DD-r²SCAN": 0.47, "HISS": 0.54, "r²SCAN": 0.08}, {"member": "Mg_Si–S_C", "note": "It lies on the quasi-cubic site of C and the quasi-cubic site of Si.", "DD-r²SCAN": 0.54, "HISS": 0.63, "r²SCAN": 0.16}, {"member": "Cl_C–Mg_Si", "note": "It lies on the hexagonal site of C and the quasi-cubic site of Si. Its own record has further notes.", "DD-r²SCAN": 2.55, "HISS": 2.83, "r²SCAN": 1.99}, {"member": "Mg_Si–Sc_Si", "note": "It lies on the hexagonal site of Si and the quasi-cubic site of Si. Its own record has further notes. It's outside the gap in r²SCAN.", "HISS": 0.37, "r²SCAN": -0.09}, {"member": "Mg_Si–Ti_Si", "note": "It lies on the hexagonal site of Si and the quasi-cubic site of Si. Its own record has further notes. It's outside the gap in r²SCAN.", "HISS": 0.39}, {"member": "Mg_Si–V_Si", "note": "It lies on the hexagonal site of Si and the quasi-cubic site of Si.", "DD-r²SCAN": 0.45, "HISS": 0.5, "r²SCAN": 0.07}, {"member": "Ge_Si–Mg_Si", "note": "It lies on the hexagonal site of Si and the quasi-cubic site of Si. Its own record has further notes.", "DD-r²SCAN": 0.47, "HISS": 0.54, "r²SCAN": 0.05}, {"member": "As_Si–Mg_Si", "note": "It lies on the hexagonal site of Si and the quasi-cubic site of Si.", "DD-r²SCAN": 0.49, "HISS": 0.55}]}, {"quantity": "the mean of the two charges' relaxation energies, in eV", "methods_and_checks": ["DFT, in supercells of 120 to 224 sites, with the screened hybrid HSE06, r²SCAN with 1/ε∞ of exact exchange (DD-r²SCAN), the middle-range hybrid HISS and plain r²SCAN. Each has its own band edges and its own curves, along the line between the two charges' minima. A small v is a vacancy. These missed their lab check: 20 in HSE06, mostly in GaN, were too large by 0.17 eV on average (53% of their mean), as an offset and not a factor, though changes within a host were good to 28%."], "members": [{"member": "Mg_Si", "note": "It lies on the quasi-cubic site of Si.", "DD-r²SCAN": 0.34, "HISS": 0.43, "r²SCAN": 0.21}, {"member": "Mg_Si–v_C", "note": "It lies on the hexagonal site of Si and the quasi-cubic site of C.", "DD-r²SCAN": 0.4, "HISS": 0.49, "r²SCAN": 0.27}, {"member": "Mg_Si–v_Si", "note": "It lies on the quasi-cubic site of Si and the quasi-cubic site of Si. Its own record has further notes. In DD-r²SCAN and r²SCAN Mg_Si–v_Si(0) changes its electronic state on the way to the conduction band, probably as its remaining hole hops to the carrier's atom.", "DD-r²SCAN": 0.39, "HISS": 0.49, "r²SCAN": 0.26}, {"member": "Mg_Si–H_i", "note": "It lies on the quasi-cubic site of Si. Its own record has further notes.", "DD-r²SCAN": 0.3, "HISS": 0.4, "r²SCAN": 0.18}, {"member": "B_Si–Mg_Si", "note": "It lies on the quasi-cubic site of Si and the quasi-cubic site of Si. Its own record has further notes.", "HISS": 1.56}, {"member": "C_Si–Mg_Si", "note": "It lies on the hexagonal site of Si and the quasi-cubic site of Si. Its own record has further notes.", "DD-r²SCAN": 0.34, "HISS": 0.42, "r²SCAN": 0.22}, {"member": "Mg_Si–N_C", "note": "It lies on the hexagonal site of C and the quasi-cubic site of Si. Its own record has further notes.", "DD-r²SCAN": 0.33, "HISS": 0.41, "r²SCAN": 0.23}, {"member": "Mg_Si–O_C", "note": "It lies on the hexagonal site of C and the quasi-cubic site of Si.", "DD-r²SCAN": 0.38, "HISS": 0.48, "r²SCAN": 0.24}, {"member": "Mg_Si–O_i", "note": "It lies on the quasi-cubic site of Si. Its own record has further notes.", "DD-r²SCAN": 0.41, "HISS": 0.45, "r²SCAN": 0.24}, {"member": "F_C–Mg_Si", "note": "It lies on the hexagonal site of C and the quasi-cubic site of Si. 0 is never the stable charge. Its own record has further notes.", "DD-r²SCAN": 0.69, "HISS": 0.75, "r²SCAN": 0.58}, {"member": "Mg_Si–F_i", "note": "It lies on the quasi-cubic site of Si. Its own record has further notes.", "DD-r²SCAN": 0.42, "HISS": 0.56, "r²SCAN": 0.28}, {"member": "Mg_Si–Mg_Si", "note": "It lies on the hexagonal site of Si and the quasi-cubic site of Si. Its own record has further notes.", "DD-r²SCAN": 0.29, "HISS": 0.39, "r²SCAN": 0.15}, {"member": "Mg_Si–P_C", "note": "It lies on the quasi-cubic site of C and the quasi-cubic site of Si. Its own record has further notes.", "DD-r²SCAN": 0.4, "HISS": 0.47, "r²SCAN": 0.23}, {"member": "Mg_Si–P_Si", "note": "It lies on the quasi-cubic site of Si and the quasi-cubic site of Si.", "DD-r²SCAN": 0.33, "HISS": 0.43, "r²SCAN": 0.23}, {"member": "Mg_Si–S_C", "note": "It lies on the quasi-cubic site of C and the quasi-cubic site of Si.", "DD-r²SCAN": 0.37, "HISS": 0.46, "r²SCAN": 0.2}, {"member": "Cl_C–Mg_Si", "note": "It lies on the hexagonal site of C and the quasi-cubic site of Si. Its own record has further notes.", "HISS": 0.69, "r²SCAN": 0.57}, {"member": "Mg_Si–Sc_Si", "note": "It lies on the hexagonal site of Si and the quasi-cubic site of Si. Its own record has further notes.", "DD-r²SCAN": 0.43, "HISS": 0.52, "r²SCAN": 0.21}, {"member": "Mg_Si–Ti_Si", "note": "It lies on the hexagonal site of Si and the quasi-cubic site of Si. Its own record has further notes.", "DD-r²SCAN": 0.31, "HISS": 0.39, "r²SCAN": 0.2}, {"member": "Mg_Si–V_Si", "note": "It lies on the hexagonal site of Si and the quasi-cubic site of Si.", "DD-r²SCAN": 0.33, "HISS": 0.42, "r²SCAN": 0.23}, {"member": "Ge_Si–Mg_Si", "note": "It lies on the hexagonal site of Si and the quasi-cubic site of Si. Its own record has further notes.", "HISS": 0.41, "r²SCAN": 0.19}, {"member": "As_Si–Mg_Si", "note": "It lies on the hexagonal site of Si and the quasi-cubic site of Si.", "HISS": 0.43, "r²SCAN": 0.2}]}, {"quantity": "the classical barrier to capturing an electron, in eV, where the level is in the gap and the curves give one under 2.5", "methods_and_checks": ["DFT, in supercells of 120 to 224 sites, with the screened hybrid HSE06, r²SCAN with 1/ε∞ of exact exchange (DD-r²SCAN), the middle-range hybrid HISS and plain r²SCAN. Each has its own band edges and its own curves, along the line between the two charges' minima. A small v is a vacancy. These missed their lab check: half of 16 in HSE06 were 0.12 to 2.3 eV where the measured activation energy is under 0.09, so a high one doesn't show that the real capture is slow."], "members": [{"member": "Mg_Si", "note": "It lies on the quasi-cubic site of Si. HSE06's is over 2.5."}, {"member": "Mg_Si–v_C", "note": "It lies on the hexagonal site of Si and the quasi-cubic site of C. HSE06's is over 2.5."}, {"member": "Mg_Si–v_Si", "note": "It lies on the quasi-cubic site of Si and the quasi-cubic site of Si. Its own record has further notes. HSE06's is over 2.5."}, {"member": "Mg_Si–H_i", "note": "It lies on the quasi-cubic site of Si. Its own record has further notes. HSE06's is over 2.5."}, {"member": "B_Si–Mg_Si", "note": "It lies on the quasi-cubic site of Si and the quasi-cubic site of Si. Its own record has further notes. HSE06's rests on an extended curve."}, {"member": "C_Si–Mg_Si", "note": "It lies on the hexagonal site of Si and the quasi-cubic site of Si. Its own record has further notes. HSE06's is over 2.5."}, {"member": "Mg_Si–N_C", "note": "It lies on the hexagonal site of C and the quasi-cubic site of Si. Its own record has further notes. HSE06's is over 2.5."}, {"member": "Mg_Si–O_C", "note": "It lies on the hexagonal site of C and the quasi-cubic site of Si. HSE06's is over 2.5."}, {"member": "Mg_Si–O_i", "note": "It lies on the quasi-cubic site of Si. Its own record has further notes. HSE06's is over 2.5."}, {"member": "F_C–Mg_Si", "note": "It lies on the hexagonal site of C and the quasi-cubic site of Si. 0 is never the stable charge. Its own record has further notes. HSE06's is not found, as the level stops moving. In HSE06 the carrier moves to other atoms on the way to the conduction band, and the curves follow it."}, {"member": "Mg_Si–F_i", "note": "It lies on the quasi-cubic site of Si. Its own record has further notes. HSE06's is over 2.5."}, {"member": "Mg_Si–Mg_Si", "note": "It lies on the hexagonal site of Si and the quasi-cubic site of Si. Its own record has further notes. HSE06's is not found, as the level stops moving. In HSE06 the carrier moves to other atoms on the way to the conduction band, and the curves follow it."}, {"member": "Mg_Si–P_C", "note": "It lies on the quasi-cubic site of C and the quasi-cubic site of Si. Its own record has further notes. HSE06's is over 2.5."}, {"member": "Mg_Si–P_Si", "note": "It lies on the quasi-cubic site of Si and the quasi-cubic site of Si. HSE06's is over 2.5."}, {"member": "Mg_Si–S_C", "note": "It lies on the quasi-cubic site of C and the quasi-cubic site of Si. HSE06's is over 2.5."}, {"member": "Cl_C–Mg_Si", "note": "It lies on the hexagonal site of C and the quasi-cubic site of Si. Its own record has further notes. HISS's and r²SCAN's rest on an extended curve. In HSE06 the carrier moves to other atoms on the way to the conduction band, and the curves follow it.", "HISS": 0.02, "r²SCAN": 0.01}, {"member": "Mg_Si–Sc_Si", "note": "It lies on the hexagonal site of Si and the quasi-cubic site of Si. Its own record has further notes. HSE06's is over 2.5."}, {"member": "Mg_Si–Ti_Si", "note": "It lies on the hexagonal site of Si and the quasi-cubic site of Si. Its own record has further notes. HSE06's is over 2.5."}, {"member": "Mg_Si–V_Si", "note": "It lies on the hexagonal site of Si and the quasi-cubic site of Si. HSE06's is over 2.5."}, {"member": "Ge_Si–Mg_Si", "note": "It lies on the hexagonal site of Si and the quasi-cubic site of Si. Its own record has further notes. HSE06's is over 2.5."}, {"member": "As_Si–Mg_Si", "note": "It lies on the hexagonal site of Si and the quasi-cubic site of Si. HSE06's is over 2.5."}]}, {"quantity": "the classical barrier to capturing a hole, in eV, where the level is in the gap and the curves give one under 2.5", "methods_and_checks": ["DFT, in supercells of 120 to 224 sites, with the screened hybrid HSE06, r²SCAN with 1/ε∞ of exact exchange (DD-r²SCAN), the middle-range hybrid HISS and plain r²SCAN. Each has its own band edges and its own curves, along the line between the two charges' minima. A small v is a vacancy. These missed their lab check: half of 16 in HSE06 were 0.12 to 2.3 eV where the measured activation energy is under 0.09, so a high one doesn't show that the real capture is slow."], "members": [{"member": "Mg_Si", "note": "It lies on the quasi-cubic site of Si. DD-r²SCAN's rests on an extended curve.", "DD-r²SCAN": 0.02, "HISS": 0.01, "r²SCAN": 0.04}, {"member": "Mg_Si–v_C", "note": "It lies on the hexagonal site of Si and the quasi-cubic site of C. DD-r²SCAN's and HISS's rest on an extended curve.", "DD-r²SCAN": 0.02, "HISS": 0.01, "r²SCAN": 0.03}, {"member": "Mg_Si–v_Si", "note": "It lies on the quasi-cubic site of Si and the quasi-cubic site of Si. Its own record has further notes. HISS's rests on an extended curve.", "DD-r²SCAN": 0.03, "HISS": 0.01, "r²SCAN": 0.03}, {"member": "Mg_Si–H_i", "note": "It lies on the quasi-cubic site of Si. Its own record has further notes. DD-r²SCAN's rests on an extended curve. In HISS the carrier moves to other atoms on the way to the valence band, and the curves follow it.", "DD-r²SCAN": 0.01, "HISS": 0.0}, {"member": "B_Si–Mg_Si", "note": "It lies on the quasi-cubic site of Si and the quasi-cubic site of Si. Its own record has further notes. HISS's rests on an extended curve."}, {"member": "C_Si–Mg_Si", "note": "It lies on the hexagonal site of Si and the quasi-cubic site of Si. Its own record has further notes.", "DD-r²SCAN": 0.02, "HISS": 0.01, "r²SCAN": 0.04}, {"member": "Mg_Si–N_C", "note": "It lies on the hexagonal site of C and the quasi-cubic site of Si. Its own record has further notes.", "DD-r²SCAN": 0.01, "HISS": 0.01, "r²SCAN": 0.04}, {"member": "Mg_Si–O_C", "note": "It lies on the hexagonal site of C and the quasi-cubic site of Si. DD-r²SCAN's and HISS's rest on an extended curve.", "DD-r²SCAN": 0.02, "HISS": 0.01, "r²SCAN": 0.03}, {"member": "Mg_Si–O_i", "note": "It lies on the quasi-cubic site of Si. Its own record has further notes. HISS's rests on an extended curve. In HSE06 the carrier moves to other atoms on the way to the valence band, and the curves follow it.", "DD-r²SCAN": 0.03, "HISS": 0.01, "r²SCAN": 0.02}, {"member": "F_C–Mg_Si", "note": "It lies on the hexagonal site of C and the quasi-cubic site of Si. 0 is never the stable charge. Its own record has further notes."}, {"member": "Mg_Si–F_i", "note": "It lies on the quasi-cubic site of Si. Its own record has further notes. In HISS the carrier moves to other atoms on the way to the valence band, and the curves follow it.", "r²SCAN": 0.0}, {"member": "Mg_Si–Mg_Si", "note": "It lies on the hexagonal site of Si and the quasi-cubic site of Si. Its own record has further notes. HSE06's and HISS's rest on an extended curve.", "DD-r²SCAN": 0.02, "HISS": 0.01}, {"member": "Mg_Si–P_C", "note": "It lies on the quasi-cubic site of C and the quasi-cubic site of Si. Its own record has further notes. HSE06's, DD-r²SCAN's and HISS's rest on an extended curve.", "DD-r²SCAN": 0.04, "HISS": 0.04, "r²SCAN": 0.01}, {"member": "Mg_Si–P_Si", "note": "It lies on the quasi-cubic site of Si and the quasi-cubic site of Si. DD-r²SCAN's and HISS's rest on an extended curve.", "DD-r²SCAN": 0.03, "HISS": 0.02, "r²SCAN": 0.02}, {"member": "Mg_Si–S_C", "note": "It lies on the quasi-cubic site of C and the quasi-cubic site of Si. HSE06's, DD-r²SCAN's and HISS's rest on an extended curve.", "DD-r²SCAN": 0.05, "HISS": 0.03, "r²SCAN": 0.0}, {"member": "Cl_C–Mg_Si", "note": "It lies on the hexagonal site of C and the quasi-cubic site of Si. Its own record has further notes. DD-r²SCAN's and HISS's rest on an extended curve."}, {"member": "Mg_Si–Sc_Si", "note": "It lies on the hexagonal site of Si and the quasi-cubic site of Si. Its own record has further notes.", "DD-r²SCAN": 0.01, "HISS": 0.01}, {"member": "Mg_Si–Ti_Si", "note": "It lies on the hexagonal site of Si and the quasi-cubic site of Si. Its own record has further notes.", "DD-r²SCAN": 0.0, "HISS": 0.0}, {"member": "Mg_Si–V_Si", "note": "It lies on the hexagonal site of Si and the quasi-cubic site of Si. HSE06's rests on an extended curve.", "DD-r²SCAN": 0.02, "HISS": 0.01, "r²SCAN": 0.03}, {"member": "Ge_Si–Mg_Si", "note": "It lies on the hexagonal site of Si and the quasi-cubic site of Si. Its own record has further notes.", "DD-r²SCAN": 0.03, "HISS": 0.02, "r²SCAN": 0.03}, {"member": "As_Si–Mg_Si", "note": "It lies on the hexagonal site of Si and the quasi-cubic site of Si. HISS's rests on an extended curve.", "DD-r²SCAN": 0.05, "HISS": 0.01, "r²SCAN": 0.01}]}]}